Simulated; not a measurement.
{"formula": "CoGeS", "space_group": "P2_1", "property": "spin–orbit splittings at the band edges", "method": {"name": "r²SCAN with spin–orbit coupling", "program": "dft", "known_error": "In our tests on 11 semiconductors with no atom heavier than tellurium, r²SCAN's split-off energies were typically 5% under the measured ones (in Carrier and Wei, arXiv:cond-mat/0403409), while its gaps are usually too narrow, and its spin splittings have had only one test against measurement (Sakano et al., arXiv:1205.3005)."}, "notes": ["The bands, and so the gap, were made self-consistent with spin–orbit coupling, with no atom moved.", "Coordinates of k are in the reciprocal axes of the conventional cell."], "caution": "The crystal's structure or ground state is in some doubt; see the notes after the results.", "structure": {"cell": {"a": 5.759, "b": 5.674, "c": 5.81, "beta": 115.2}, "sites": [["Co", "2a", 0.2108, 0, 0.4768], ["Co", "2a", 0.2444, 0.4979, 0.9496], ["Ge", "2a", 0.155, 0.1349, 0.0738], ["Ge", "2a", 0.3473, 0.6323, 0.384], ["S", "2a", 0.16, 0.3692, 0.5739], ["S", "2a", 0.3499, 0.8744, 0.8798]], "relaxed_in": "r²SCAN", "starting_structure": "a calculated one from the Alexandria database"}, "values": {"r²SCAN_gap_without_the_coupling_eV": 0.5, "r²SCAN_gap_with_the_coupling_eV": 0.47, "valence_top_at": "near k = (0.37, 0, 0.14)", "conduction_bottom_at": "near k = (0.07, 0.01, −0.43)", "valence_spin_splitting_meV": 20, "conduction_spin_splitting_meV": 25}, "ground_state": {"method": "r²SCAN", "program": "dft", "energy_above_hull_meV_per_atom": 20, "magnetic_order": "none"}, "notes_on_the_results": {"notes": ["Without the coupling, neither edge is a threefold level that lies clear of the other bands, so no split-off energy is given.", "Spins at the valence edge: the band's two branches lie 20 meV apart. The edge lies 0.174 Å⁻¹ from the zone-boundary point k = (0.5, 0, 0), where time reversal makes them meet, and 130 meV higher than the band there. That is more than the splitting, so the edge has been moved by something else, and no linear coefficient describes it. Close to that point the band's branches part by 2αk, with α of 0.29 eV Å roughly along [1 0 0] and next to nothing across it, which doesn't count as the edge's.", "Spins at the conduction edge: the band's two branches lie 25 meV apart. The edge lies 0.141 Å⁻¹ from the zone-boundary point k = (0, 0, 0.5), where time reversal makes them meet, and 17 meV lower than the band there. The mean of the two branches is lower at the edge too, and without the coupling the edge already lies 0.12 Å⁻¹ from that point. So it has been moved by something besides the splitting, and no linear coefficient describes it. Close to that point the band's branches part by 2αk, with α of 0.14 eV Å roughly along [1 0 2] and next to nothing across it, which doesn't count as the edge's.", "The remaining notes are on the crystal's structure and ground state.", "In r²SCAN, a gap as narrow as this crystal's is often half the real one, or less."]}, "run_times": {"this_property": ["r²SCAN+SOC single point with band energies (12 atoms, 96 k-points, with a search for the band edges over many further k-points): 42 s on 16 vCPUs (AMD EPYC)."]}}